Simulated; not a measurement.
{"molecule": "Ta(NtBu)Br", "what": "How bromo(tert-butylimido)tantalum ionises, takes up an electron and breaks into ions, in the gas", "formula": "C4H9BrNTa", "ligands": {"NtBu": "tert-butylimido"}, "about": "Each species is calculated as one molecule in vacuum, in its lowest form found. Molecules are chosen to fill series, and some have never been made.", "series": ["The ions of M(NtBu)Br, in the gas", "The ions of Ta(NtBu)X, in the gas", "The ions of Ta(NtBu)Brₙ, in the gas", "Ions by the loss of NtBu from M(NtBu)Br, in the gas", "Ions by the loss of NtBu from Ta(NtBu)X, in the gas", "Ions by the loss of NtBu from Ta(NtBu)Brₙ, in the gas", "Ions by the loss of Br from M(NtBu)Br, in the gas", "Ions by the loss of X from Ta(NtBu)X, in the gas", "Ions by the loss of Br from Ta(NtBu)Brₙ, in the gas"], "method": {"program": "PySCF 2.15.1, with density fitting. Our own code converges most of its orbitals, by direct minimisation, moves the atoms, and does some of its sums in a faster order.", "structures": "Relaxed in ωB97X-D3(BJ) and def2-TZVP (def2-SVP on C and H past 12 atoms), with core potentials beyond Kr, and with diffuse s and p functions for an anion. Differences of its forces gave the harmonic vibrations. Hirshfeld's charges and spins rest on spherical, spin-restricted Hartree–Fock atoms in their ground configurations, with fractional fillings.", "search": "A neutral's shapes, conformers and spins were searched with the learned potential OrbMol-v2, and then with DFT. Each ion was relaxed in its likely spins, first in def2-SVP, from the neutral's structure, from forms that the potential proposed and, with up to 8 atoms, from stretched and bent ones. It's the lowest form that any start reached, even if its bonds changed. Other isomers weren't searched for, and may lie lower.", "energies": "Differences of single points on those structures, with all electrons and scalar relativity (X2C), in x2c-TZVPPall with diffuse s, p and d functions (on H, x2c-TZVPall with a diffuse s). Each electronic state is the lowest found in ωB97X-D3(BJ), and the other methods start from it. Open shells are unrestricted, and so is a singlet where that was found to lower it. The main method is ωB97M-V, whose VV10 term is added after convergence, and B2GP-PLYP is a double hybrid. Each species has the spin that is lowest in ωB97M-V, unless all three other functionals put another lower. PBE0, and r²SCAN more so, tend to spread a hole or an extra electron too widely, which makes such ions too stable. An anion counts only if it holds its electron, in ωB97M-V and at its own structure, since the energy of one that doesn't depends on the basis.", "CCSD(T)": "On BHandHLYP's determinant of the same state, in x2c-QZVPPall with diffuse s to f functions (on H, x2c-TZVPPall with diffuse s and p). The empty orbitals are cut to the natural ones with fillings over about 10⁻⁴, and MP2 adds the rest. The valence is correlated, with the outer core of groups 1 to 12 and the filled d shell of groups 13 and 14. It isn't extrapolated to a complete basis.", "shared_terms": "Every method's value includes the same spin–orbit shift, from two-component X2C with Boettger's screening, in a split-valence basis, with 30% exact and 70% non-collinear Slater exchange, whose spin part is scaled where a transition metal's spin would otherwise change. In tests that scaling itself lowered a state by up to 0.14 eV (2% of an ionisation energy), and which states had it isn't recorded. The shift can also miss much of a degenerate level's lowering, which matters most in small radicals of heavy metals. Adiabatic values and thresholds are for 0 K, with the same unscaled zero-point energies. Vertical ones have none. An affinity is positive where the anion lies below the neutral.", "neutrals_whose_search_was_refined_in_PBE0-D3(BJ)_in_dft": ["TaBr"]}, "checks_against_measurements": ["On 24 measured vertical ionisation energies of transition metals' compounds (d⁰ and d¹⁰ halides and oxides, metallocenes and two carbonyls), ωB97M-V is off by a mean of 0.22 eV (2.3%), which passes the limit of 5% that was set beforehand, as do its trends. It had no case like this one, so this counts as unchecked.", "On 23 measured adiabatic ionisation energies of transition metals' compounds (small oxides, carbonyls, Cp compounds and three monofluorides), ωB97M-V is off by a mean of 0.22 eV (2.9%), which passes the limit of 5% that was set beforehand, as do its trends. It had no case like this one, so this counts as unchecked.", "On 36 measured adiabatic electron affinities of transition metals' compounds (mostly oxides and carbonyls, with only two halides), ωB97M-V is off by a mean of 0.20 eV (9.8%), which passes the limit of 12% that was set beforehand, as do its trends. It had no case like this one, so this counts as unchecked.", "On 14 measured vertical detachment energies (two thirds of them of metal halides' closed-shell anions), ωB97M-V is off by a mean of 0.13 eV (2.7%), but that is too few to judge. It gave no value for 1 more. Its mean signed error is -2.0%, and its largest is 0.22 eV. Its differences between related molecules are 17% off, and 5 of the 5 that are clearly not zero have the right sign. The other methods' mean errors are PBE0-D3(BJ) 11.1% on 14, r²SCAN-D4 15.0% on 14, B2GP-PLYP-D3(BJ) 5.4% on 14, CCSD(T) 1.2% on 14.", "On 16 measured thresholds of dissociative ionisation (of halomethanes, three hydrides and three carbonyls), ωB97M-V is off by a mean of 0.25 eV (2.1%), which passes the limit of 3% that was set beforehand, as do its trends. It had no case like this one, so this counts as unchecked.", "Vertical affinities and the other thresholds have no check of their own."], "check_of_the_search": "120 of these molecules, of up to 25 atoms, were drawn at random and calculated again from other starts, with twice the search. Of 63 main-group ones, 59 kept their ionisation energies and adiabatic affinity within 0.05 eV (about 0.5% of an ionisation energy), and in 1 a value changed by over 0.2 eV or only one search found the ion. Of 57 with a transition metal, 54 kept their ionisation energies and adiabatic affinity within 0.05 eV (about 0.5% of an ionisation energy), and in none a value changed by over 0.2 eV or only one search found the ion.", "check_in_a_second_code": "Psi4 1.11 repeated ωB97M-V's single points for 56 small molecules drawn at random, from its own first guess and with no search for the electronic state. Of 99 adiabatic ionisation energies and affinities, 88 agree within 0.02 eV (about 0.2% of an ionisation energy, or 1% of an affinity), and 9 differ by over 0.1 eV. In 8 of those Psi4's total energies are the higher, as they would be if it stopped in a higher state. The median difference is 0.3 meV. ", "doubts": ["Some of these results are doubtful; see the notes after them."], "ionisation": {"vertical_ionisation_energy": {"eV": {"ωB97M-V": 7.15, "PBE0-D3(BJ)": 6.98, "r²SCAN-D4": 6.97, "B2GP-PLYP-D3(BJ)": 6.93, "CCSD(T)": 7.05}, "agreement": "They agree on its sign, and span 0.22 eV (3% of ωB97M-V's).", "of_which_eV": {"spin–orbit": 0.02}}, "adiabatic_ionisation_energy": {"eV": {"ωB97M-V": 6.93, "PBE0-D3(BJ)": 6.75, "r²SCAN-D4": 6.74, "B2GP-PLYP-D3(BJ)": 6.69, "CCSD(T)": 6.86}, "agreement": "They agree on its sign, and span 0.24 eV (3% of ωB97M-V's).", "of_which_eV": {"zero-point": 0.01, "spin–orbit": 0.02}}, "the_ion's_relaxation_from_the_neutral's_structure_in_ωB97M-V_eV": -0.23, "the_orbital_that_is_emptied_in_ωB97M-V": {"percent_on": {"Ta 6s": 45, "Ta 5d": 44, "beyond the free atoms' filled and partly filled shells": 5}, "rms_radius_Å": 1.7, "note": "One of the two states is a broken-symmetry singlet, which can make this orbital too local.", "without_that_electron_it_is_a": "doublet"}}, "attachment": {"vertical_electron_affinity": {"eV": {"ωB97M-V": 1.41, "PBE0-D3(BJ)": 1.31, "r²SCAN-D4": 1.34, "B2GP-PLYP-D3(BJ)": 1.35, "CCSD(T)": 1.46}, "agreement": "They agree on its sign, and span 0.15 eV (11% of ωB97M-V's).", "of_which_eV": {"spin–orbit": 0.16}}, "adiabatic_electron_affinity": {"eV": {"ωB97M-V": 1.83, "PBE0-D3(BJ)": 1.62, "r²SCAN-D4": 1.62, "B2GP-PLYP-D3(BJ)": 1.74, "CCSD(T)": 1.85}, "agreement": "They agree on its sign, and span 0.23 eV (13% of ωB97M-V's).", "of_which_eV": {"zero-point": 0.03, "spin–orbit": 0.16}}, "anion's_vertical_detachment_energy": {"eV": {"ωB97M-V": 1.96, "PBE0-D3(BJ)": 1.81, "r²SCAN-D4": 1.83, "B2GP-PLYP-D3(BJ)": 1.9, "CCSD(T)": 1.99}, "agreement": "They agree on its sign, and span 0.18 eV (9% of ωB97M-V's).", "of_which_eV": {"spin–orbit": 0.08}}, "the_ion's_relaxation_from_the_neutral's_structure_in_ωB97M-V_eV": -0.38, "the_extra_electron's_orbital_in_the_relaxed_anion_in_ωB97M-V": {"percent_on": {"Ta 5d": 97}, "rms_radius_Å": 1.3, "note": "One of the two states is a broken-symmetry singlet, which can make this orbital too local.", "without_that_electron_it_is_a": "singlet"}}, "breaking": {"a_threshold_is": "The least energy that an electron has to bring, for two parts at rest in their lowest forms. An ion can appear later than that, since no barrier or rate of breaking is calculated, and attachment happens only at the molecule's resonances, which aren't calculated either. A negative threshold means that the step gives out energy. To break a bond into neutrals or an ion pair, an electron usually has to excite the molecule first, which can take several eV more than the energy given. Only the breaks that are listed were calculated, and another, such as one within a ligand or the loss of H2 or HX, may need less.", "breaks": [{"parts": [{"species": "TaBr", "name": "tantalum monobromide", "spins": {"TaBr": "triplet", "TaBr⁺": "quartet", "TaBr⁻": "quartet"}, "in_ωB97M-V_eV": {"adiabatic ionisation energy": 7.52, "adiabatic electron affinity": 1.28}}, {"species": "NtBu", "name": "tert-butylnitrene", "spins": {"NtBu": "triplet", "NtBu⁺": "doublet", "NtBu⁻": "doublet"}, "in_ωB97M-V_eV": {"adiabatic ionisation energy, to NtBu⁺ (rearranged)": 6.0, "adiabatic electron affinity": 0.28}, "notes": ["NtBu⁺ has 1 stretched or broken C–C bond (2.60 Å) and 1 new C–N contact at a bonding distance (1.42 Å)."]}], "thresholds": [{"bond dissociation energy at 0 K": "Ta(NtBu)Br → TaBr + NtBu", "eV": {"ωB97M-V": 5.82, "PBE0-D3(BJ)": 6.03, "r²SCAN-D4": 6.16, "B2GP-PLYP-D3(BJ)": 6.37, "CCSD(T)": 6.12}, "agreement": "They agree on its sign, and span 0.55 eV (9% of ωB97M-V's).", "of_which_eV": {"zero-point": -0.1, "spin–orbit": -0.34}}, {"dissociative ionisation": "e⁻ + Ta(NtBu)Br → TaBr⁺ + NtBu + 2 e⁻", "eV": {"ωB97M-V": 13.34, "PBE0-D3(BJ)": 13.19, "r²SCAN-D4": 13.2, "B2GP-PLYP-D3(BJ)": 13.66, "CCSD(T)": 13.57}, "agreement": "They agree on its sign, and span 0.47 eV (4% of ωB97M-V's).", "of_which_eV": {"zero-point": -0.1, "spin–orbit": 0.01}, "dissociation_energy_of_Ta(NtBu)Br⁺_into_these_in_ωB97M-V_eV": 6.4}, {"dissociative ionisation": "e⁻ + Ta(NtBu)Br → TaBr + NtBu⁺ (rearranged) + 2 e⁻", "eV": {"ωB97M-V": 11.82, "PBE0-D3(BJ)": 11.96, "r²SCAN-D4": 12.06, "B2GP-PLYP-D3(BJ)": 12.37, "CCSD(T)": 12.27}, "agreement": "They agree on its sign, and span 0.55 eV (5% of ωB97M-V's).", "of_which_eV": {"zero-point": -0.1, "spin–orbit": -0.34}, "dissociation_energy_of_Ta(NtBu)Br⁺_into_these_in_ωB97M-V_eV": 4.89}, {"dissociative attachment": "e⁻ + Ta(NtBu)Br → TaBr⁻ + NtBu", "eV": {"ωB97M-V": 4.54, "PBE0-D3(BJ)": 4.67, "r²SCAN-D4": 4.77, "B2GP-PLYP-D3(BJ)": 5.06, "CCSD(T)": 4.81}, "agreement": "They agree on its sign, and span 0.52 eV (11% of ωB97M-V's).", "of_which_eV": {"zero-point": -0.11, "spin–orbit": -0.29}, "dissociation_energy_of_Ta(NtBu)Br⁻_into_these_in_ωB97M-V_eV": 6.37}, {"dissociative attachment": "e⁻ + Ta(NtBu)Br → TaBr + NtBu⁻", "eV": {"ωB97M-V": 5.54, "PBE0-D3(BJ)": 5.83, "r²SCAN-D4": 5.87, "B2GP-PLYP-D3(BJ)": 6.13, "CCSD(T)": 5.8}, "agreement": "They agree on its sign, and span 0.59 eV (11% of ωB97M-V's).", "of_which_eV": {"zero-point": -0.18, "spin–orbit": -0.34}, "dissociation_energy_of_Ta(NtBu)Br⁻_into_these_in_ωB97M-V_eV": 7.37}, {"ion pair": "e⁻ + Ta(NtBu)Br → TaBr⁻ + NtBu⁺ (rearranged) + e⁻", "eV": {"ωB97M-V": 10.54, "PBE0-D3(BJ)": 10.59, "r²SCAN-D4": 10.67, "B2GP-PLYP-D3(BJ)": 11.06, "CCSD(T)": 10.96}, "agreement": "They agree on its sign, and span 0.52 eV (5% of ωB97M-V's).", "of_which_eV": {"zero-point": -0.11, "spin–orbit": -0.29}}]}, {"parts": [{"species": "Ta(NtBu)", "name": "(tert-butylimido)tantalum", "spins": {"Ta(NtBu)": "doublet", "Ta(NtBu)⁺": "singlet", "Ta(NtBu)⁻": "triplet"}, "in_ωB97M-V_eV": {"adiabatic ionisation energy": 6.89, "adiabatic electron affinity": 0.41}}, {"species": "Br", "name": "bromine atom", "spins": {"Br": "doublet", "Br⁺": "triplet", "Br⁻": "singlet"}, "in_ωB97M-V_eV": {"adiabatic ionisation energy": 11.71, "adiabatic electron affinity": 3.23}}], "thresholds": [{"bond dissociation energy at 0 K": "Ta(NtBu)Br → Ta(NtBu) + Br", "eV": {"ωB97M-V": 3.79, "PBE0-D3(BJ)": 3.99, "r²SCAN-D4": 4.2, "B2GP-PLYP-D3(BJ)": 3.92, "CCSD(T)": 3.77}, "agreement": "They agree on its sign, and span 0.43 eV (11% of ωB97M-V's).", "of_which_eV": {"zero-point": -0.02, "spin–orbit": -0.31}}, {"dissociative ionisation": "e⁻ + Ta(NtBu)Br → Ta(NtBu)⁺ + Br + 2 e⁻", "eV": {"ωB97M-V": 10.68, "PBE0-D3(BJ)": 10.73, "r²SCAN-D4": 10.83, "B2GP-PLYP-D3(BJ)": 10.69, "CCSD(T)": 10.73}, "agreement": "They agree on its sign, and span 0.15 eV (1% of ωB97M-V's).", "of_which_eV": {"zero-point": -0.01, "spin–orbit": -0.17}, "dissociation_energy_of_Ta(NtBu)Br⁺_into_these_in_ωB97M-V_eV": 3.74}, {"dissociative ionisation": "e⁻ + Ta(NtBu)Br → Ta(NtBu) + Br⁺ + 2 e⁻", "eV": {"ωB97M-V": 15.5, "PBE0-D3(BJ)": 15.74, "r²SCAN-D4": 16.01, "B2GP-PLYP-D3(BJ)": 15.59, "CCSD(T)": 15.44}, "agreement": "They agree on its sign, and span 0.57 eV (4% of ωB97M-V's).", "of_which_eV": {"zero-point": -0.02, "spin–orbit": -0.36}, "dissociation_energy_of_Ta(NtBu)Br⁺_into_these_in_ωB97M-V_eV": 8.57}, {"dissociative attachment": "e⁻ + Ta(NtBu)Br → Ta(NtBu)⁻ + Br", "eV": {"ωB97M-V": 3.38, "PBE0-D3(BJ)": 3.44, "r²SCAN-D4": 3.57, "B2GP-PLYP-D3(BJ)": 3.69, "CCSD(T)": 3.27}, "agreement": "They agree on its sign, and span 0.42 eV (12% of ωB97M-V's).", "of_which_eV": {"zero-point": -0.06, "spin–orbit": -0.15}, "dissociation_energy_of_Ta(NtBu)Br⁻_into_these_in_ωB97M-V_eV": 5.21}, {"dissociative attachment": "e⁻ + Ta(NtBu)Br → Ta(NtBu) + Br⁻", "eV": {"ωB97M-V": 0.56, "PBE0-D3(BJ)": 0.73, "r²SCAN-D4": 0.87, "B2GP-PLYP-D3(BJ)": 0.68, "CCSD(T)": 0.51}, "agreement": "They agree on its sign, and span 0.36 eV (64% of ωB97M-V's).", "of_which_eV": {"zero-point": -0.02, "spin–orbit": -0.15}, "dissociation_energy_of_Ta(NtBu)Br⁻_into_these_in_ωB97M-V_eV": 2.39}, {"ion pair": "e⁻ + Ta(NtBu)Br → Ta(NtBu)⁺ + Br⁻ + e⁻", "eV": {"ωB97M-V": 7.45, "PBE0-D3(BJ)": 7.47, "r²SCAN-D4": 7.51, "B2GP-PLYP-D3(BJ)": 7.46, "CCSD(T)": 7.47}, "agreement": "They agree on its sign, and span 0.06 eV (1% of ωB97M-V's).", "of_which_eV": {"zero-point": -0.01, "spin–orbit": -0.02}}]}], "notes": ["In ωB97M-V the lowest dissociative ionisation here is e⁻ + Ta(NtBu)Br → Ta(NtBu)⁺ + Br + 2 e⁻, at 10.68 eV. It's the lowest in the other methods too.", "In ωB97M-V the lowest dissociative attachment here is e⁻ + Ta(NtBu)Br → Ta(NtBu) + Br⁻, at 0.56 eV. It's the lowest in the other methods too."]}, "structures": [{"species": "Ta(NtBu)Br", "spin": "singlet", "⟨S²⟩_in_ωB97M-V": 0.59, "spins_relaxed": ["singlet", "triplet"], "electronic_energies_of_other_low_spins_over_this_one_eV": {"triplet": {"ωB97M-V": 0.14, "PBE0-D3(BJ)": 0.01, "r²SCAN-D4": 0.01, "B2GP-PLYP-D3(BJ)": 0.09}}, "starts_relaxed": {"by the learned potential": 66, "by DFT": 4}, "in_ωB97X-D3(BJ)": {"parts": [{"part": "Ta", "count": 1, "Hirshfeld_charge_e": 0.38, "Hirshfeld_spin": 0.0}, {"part": "NtBu", "count": 1, "distances_Å": {"Ta–N": 1.738}, "Hirshfeld_charge_e": -0.21, "Hirshfeld_spin": 0.0}, {"part": "Br", "count": 1, "distances_Å": {"Ta–Br": 2.446}, "Hirshfeld_charge_e": -0.17, "Hirshfeld_spin": 0.0}], "angles_degrees": {"Br–Ta–N": [120]}, "zero_point_energy_eV": 3.478, "atoms_Å": "Ta 0.000 0.000 0.000; C 2.325 -2.720 -1.945; C 1.361 -2.755 -0.752; C 0.167 -3.671 -1.052; C 2.090 -3.218 0.516; N 0.864 -1.412 -0.530; H 3.167 -2.041 -1.739; H 2.727 -3.726 -2.146; H 1.806 -2.363 -2.848; H -0.533 -3.678 -0.202; H -0.374 -3.317 -1.943; H 0.506 -4.703 -1.235; H 2.924 -2.539 0.749; H 1.400 -3.225 1.374; H 2.492 -4.235 0.382; Br -1.819 -0.226 1.620"}}, {"species": "Ta(NtBu)Br⁺", "spin": "doublet", "⟨S²⟩_in_ωB97M-V": 0.76, "starts_relaxed": {"by the learned potential": 24, "by DFT": 3}, "in_ωB97X-D3(BJ)": {"parts": [{"part": "Ta", "count": 1, "Hirshfeld_charge_e": 0.93, "Hirshfeld_spin": 1.02}, {"part": "NtBu", "count": 1, "distances_Å": {"Ta–N": 1.711}, "Hirshfeld_charge_e": 0.04, "Hirshfeld_spin": -0.03}, {"part": "Br", "count": 1, "distances_Å": {"Ta–Br": 2.361}, "Hirshfeld_charge_e": 0.04, "Hirshfeld_spin": 0.01}], "angles_degrees": {"Br–Ta–N": [105]}, "zero_point_energy_eV": 3.493, "atoms_Å": "Ta 0.000 0.000 0.000; C 2.358 2.793 1.172; C 1.447 2.805 -0.060; C 2.240 3.070 -1.345; C 0.294 3.801 0.106; N 0.856 1.470 -0.176; H 3.161 2.048 1.062; H 2.822 3.783 1.295; H 1.783 2.567 2.083; H 1.583 3.043 -2.227; H 2.699 4.068 -1.290; H 3.044 2.329 -1.473; H 0.699 4.819 0.203; H -0.291 3.577 1.011; H -0.376 3.778 -0.767; Br -1.236 0.254 1.995"}}, {"species": "Ta(NtBu)Br⁻", "spin": "doublet", "⟨S²⟩_in_ωB97M-V": 0.76, "spins_relaxed": ["doublet", "quartet"], "starts_relaxed": {"by the learned potential": 48, "by DFT": 6}, "in_ωB97X-D3(BJ)": {"parts": [{"part": "Ta", "count": 1, "Hirshfeld_charge_e": -0.05, "Hirshfeld_spin": 1.02}, {"part": "NtBu", "count": 1, "distances_Å": {"Ta–N": 1.788}, "Hirshfeld_charge_e": -0.54, "Hirshfeld_spin": -0.03}, {"part": "Br", "count": 1, "distances_Å": {"Ta–Br": 2.587}, "Hirshfeld_charge_e": -0.41, "Hirshfeld_spin": 0.01}], "angles_degrees": {"Br–Ta–N": [179]}, "zero_point_energy_eV": 3.447, "atoms_Å": "Ta 0.000 0.000 0.000; C 1.263 -2.946 -2.400; C 0.718 -2.989 -0.961; C -0.556 -3.851 -0.919; C 1.780 -3.595 -0.027; N 0.408 -1.659 -0.530; H 2.165 -2.315 -2.437; H 1.516 -3.956 -2.772; H 0.511 -2.497 -3.068; H -0.958 -3.870 0.106; H -1.325 -3.410 -1.573; H -0.359 -4.888 -1.246; H 2.687 -2.970 -0.040; H 1.400 -3.612 1.007; H 2.049 -4.624 -0.327; Br -0.623 2.398 0.743"}}], "notes_on_the_results": {"doubts": ["ωB97M-V is 0.45 eV from CCSD(T) for e⁻ + Ta(NtBu)Br → TaBr + NtBu⁺ (rearranged) + 2 e⁻ (and over 0.35 eV for 1 more threshold), so the main value is unsure.", "The spin–orbit shift, which is only rough for a transition metal's ions, is 0.36 eV for e⁻ + Ta(NtBu)Br → Ta(NtBu) + Br⁺ + 2 e⁻ (and over 0.3 eV for 4 more thresholds).", "The triplet of Ta(NtBu)Br lies too close to its singlet to be sure of its spin.", "In ωB97M-V, Ta(NtBu)Br is a mixture of spins (⟨S²⟩ is 0.59, against 0.00 for a pure singlet), and no energy is corrected for that.", "The methods disagree on the spin of TaBr: the quintet is lower in PBE0-D3(BJ) and r²SCAN-D4, by up to 0.28 eV. The relaxed TaBr is taken as the triplet in every method.", "The methods disagree on the spin of TaBr: the singlet is lower in r²SCAN-D4, by up to 0.02 eV. The relaxed TaBr is taken as the triplet in every method.", "In the reference determinant of B2GP-PLYP-D3(BJ), TaBr is a mixture of spins (⟨S²⟩ is 2.40, against 2.00 for a pure triplet), which makes B2GP-PLYP-D3(BJ) less sure.", "The methods disagree on the spin of Ta(NtBu)⁺: the triplet is lower in PBE0-D3(BJ) and r²SCAN-D4, by up to 0.06 eV. The relaxed Ta(NtBu)⁺ is taken as the singlet in every method.", "In ωB97M-V, Ta(NtBu)⁺ is a mixture of spins (⟨S²⟩ is 0.63, against 0.00 for a pure singlet), and no energy is corrected for that.", "In the reference determinant of CCSD(T), Ta(NtBu)⁻ is a mixture of spins (⟨S²⟩ is 2.20, against 2.00 for a pure triplet), which makes CCSD(T) and B2GP-PLYP-D3(BJ) less sure.", "In ωB97M-V, Ta(NtBu)Br at the anion's structure is a mixture of spins (⟨S²⟩ is 0.66, against 0.00 for a pure singlet), and no energy is corrected for that."]}, "run_times": ["search over shapes, conformers and spins, with the learned potential OrbMol-v2, 3 runs (14 to 16 atoms): 24 to 69 s each on 4 vCPUs (AMD EPYC).", "ωB97X-D3(BJ) relaxations of a neutral species, with its vibrations, and its single points in four functionals and with spin–orbit coupling, and its ions at that structure, its Hartree–Fock orbitals and its dipole in small fields, in PySCF, 2 runs (15 to 16 atoms): 1,740 to 3,245 s each on 8 vCPUs (AMD EPYC).", "CCSD(T) in a quadruple-zeta basis, in PySCF, 6 runs (16 atoms): 6,214 to 11,348 s each on 32 vCPUs (AMD EPYC, Intel Xeon).", "search over the ions' shapes, conformers and spins, with the learned potential OrbMol-v2, 3 runs (14 to 16 atoms): 40 to 147 s each on 4 vCPUs (AMD EPYC).", "ωB97X-D3(BJ) relaxations of a cation, with its vibrations, and its single points in four functionals and with spin–orbit coupling, in PySCF, 2 runs (15 to 16 atoms): 1,003 to 1,485 s each on 8 vCPUs (AMD EPYC).", "ωB97X-D3(BJ) relaxations of an anion, with its vibrations, and its single points in four functionals and with spin–orbit coupling, in PySCF, 2 runs (15 to 16 atoms): 1,563 to 2,406 s each on 8 vCPUs (AMD EPYC, Intel Xeon).", "ωB97X-D3(BJ) relaxations of a neutral species, with its vibrations, and its single points in four functionals and with spin–orbit coupling, and its ions at that structure, its Hartree–Fock orbitals and its dipole in small fields, in PySCF, 3 runs (1 to 14 atoms): 18 to 859 s each on 4 vCPUs (AMD EPYC).", "CCSD(T) in a quadruple-zeta basis, in PySCF, 6 runs (1 to 2 atoms): 13 to 391 s each on 4 vCPUs (AMD EPYC, Intel Xeon).", "ωB97X-D3(BJ) relaxations of a cation, with its vibrations, and its single points in four functionals and with spin–orbit coupling, in PySCF, 3 runs (1 to 14 atoms): 17 to 588 s each on 4 vCPUs (AMD EPYC).", "ωB97X-D3(BJ) relaxations of an anion, with its vibrations, and its single points in four functionals and with spin–orbit coupling, in PySCF, 3 runs (1 to 14 atoms): 22 to 812 s each on 4 vCPUs (AMD EPYC).", "CCSD(T) in a quadruple-zeta basis, in PySCF, 6 runs (14 atoms): 559 to 909 s each on 8 vCPUs (AMD EPYC, Intel Xeon).", "CCSD(T) in a quadruple-zeta basis, in PySCF, 6 runs (15 atoms): 2,338 to 6,624 s each on 16 vCPUs (AMD EPYC).", "a repeat of two charges' ωB97M-V single points, for the orbital between them, in PySCF, 3 runs (16 atoms): 257 to 521 s each on 8 vCPUs (AMD EPYC, Intel Xeon)."]}